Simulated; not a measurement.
{"formula": "YAg2Zn3", "space_group": "P6/mmm", "property": "Bader charges", "method": {"name": "r²SCAN, with Bader's analysis of the density", "program": "our DFT code", "known_error": "In our tests on over 100 crystals, our DFT code's and VASP's mean charges of an element differed by 0.01 e in the median, and by about 0.3 e at most, in perchlorates, where our DFT code's match a calculation with all the electrons."}, "notes": ["A Bader charge is not an oxidation state: in a salt it's usually smaller, and in an alloy it also counts how the atoms share the space.", "Our own script averages the atoms' charges, and gives any maximum of the density on a bond between two like atoms of a non-metal or metalloid to those atoms.", "Electrons between the atoms, as in an electride, count as an atom's unless the density has a maximum there."], "values": {"mean_charges_e": {"Y": 1.71, "Ag": -0.67, "Zn": -0.12}, "mean_basin_volumes_Å3": {"Y": 16.9, "Ag": 20.0, "Zn": 16.9}}, "structure": {"cell": {"a": 5.294, "c": 4.429}, "sites": [["Y", "1a", 0, 0, 0], ["Ag", "2c", "1/3", "2/3", 0], ["Zn", "3g", 0.5, 0, 0.5]], "relaxed_in": "r²SCAN", "starting_structure": "a calculated one from the Alexandria database"}, "ground_state": {"method": "r²SCAN", "program": "our DFT code", "energy_above_hull_meV_per_atom": 14, "magnetic_order": "none"}, "run_times": {"this_property": ["Our DFT code, r²SCAN single point with Bader charges (6 atoms, 1,100 k-points): 13 s on 4 vCPUs (AMD EPYC)."]}}